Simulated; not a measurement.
{"step": "Ti(CH3)(NH)Cl3* → Ti(NH)Cl3* + CH3*", "face": "TiN(100)", "about": "Part of a network of reactions for the thermal atomic layer deposition of TiN on itself. The slab was cut from the crystal at rev-vdW-DF2's lattice (a = 4.230 Å), and is 6.4 Å thick, with its lowest 50% of atoms held and N and Ti outermost. In rev-vdW-DF2 it had the lowest surface energy of 6 endings with the film's own formula, of 6 low-index faces that aren't polar, each in its smallest cell. In rev-vdW-DF2's tests of this slab with Cl, CO and an adatom, a finer k-mesh than the energies' moved an energy of adsorption by up to 0.03 eV (1.4%), a wider cell (where the site was the same) by 0.010 eV (0.5%), and more held layers by 0.12 eV (6.2%), where the percentages are of those energies' mean size. Its low work function can bring the program's warning of density in the vacuum, but 7.5 Å more vacuum moved the energies of NH₃, NH₂ and Br by under 0.001 eV (0.1% of their binding). Vibrations are taken on a rigid slab, so by the reduced mass the stretch of a bond to one of its N, other than H's, can be a quarter or more too low.", "method": "Plane-wave PAW DFT in our DFT code. rev-vdW-DF2 made the structures and vibrations, from starts that learned potentials proposed, and r²SCAN+rVV10, optB88-vdW and RPBE are single points on those structures. optB88-vdW is close kin to rev-vdW-DF2, so their agreement shows little, and RPBE has no dispersion, so it binds large fragments too weakly. A star marks what is adsorbed. Each fragment is alone in its cell on a clean face, where a film that grows is crowded and rough. Energies are electronic, with no zero-point energy unless they say so. The slab is Ti48N48, with its lowest 48 atoms held, in a cell of 1.07 nm² by 25 Å, with a dipole correction. Its k-mesh is 2×2 shifted for structures and 3×3 for energies, which are extrapolated from a Gaussian smearing of 0.2 eV. Each energy had a search for lower electronic states. rev-vdW-DF2's also tested for a magnet, and the other methods have spin only where it found one. Wavenumbers are with the slab held still, so by the reduced mass the stretch of a bond to one of its atoms is too low, by up to about half where that atom is much the lighter. Reactants and products are each at their lowest found, and apart, from runs that aren't among those timed here. Atoms count as bonded within 1.22 times the sum of their covalent radii plus 0.1 Å, and hollows of different stacking aren't told apart.", "search": "The learned potential PET-MAD began 18 scans and 40 guesses with the bonds half made, and refined the lowest, which it also tried at 24 other places. Another learned potential climbed from 32 copies of the lowest tops. DFT tried 1 of the lowest paths, and a lower one may exist. Moves between sites and conformers are taken to be faster than the step. One calculator jumped between all these structures, which is the likely cause of any warning on its trajectory's energy.", "known_errors": ["Against 15 barriers of small molecules on Ru, Rh, Ir and NiAl, derived from measurements (three are those of functionals that match molecular beams, one of them RPBE), the mean absolute error was 0.41 eV (46% of the mean size) in rev-vdW-DF2, 0.50 (55%) in r²SCAN+rVV10, 0.35 (39%) in optB88-vdW and 0.16 (18%) in RPBE. On average rev-vdW-DF2 put the 7 from the gas 0.56 eV (77%) too low, the 5 splittings on the surface 0.29 eV (31%) too low and the 3 recombinations 0.28 eV (22%) too high. In rev-vdW-DF2, 29 differences between them of over 0.2 eV (0.87 on average) were 58% off, and 86% had the right sign. So rev-vdW-DF2 missed our pass mark (0.2 eV and 25%, with differences under 50% off and 85% right in sign). RPBE met it. Trends between faces are barely tested. No measured case had a halogen, a precursor or a large ligand, or was on Mo or a silicide.", "In all 26 whole reactions that were checked against tabulated enthalpies (of metal halides, carbonyls and RuO₄), all four methods put the way from the gaseous precursor to the film too far uphill, by a mean 1.6 to 1.9 eV a molecule (47% to 57% of the mean size). Their spread doesn't show this error, and how it's shared among the steps is unknown.", "A random 162 steps were searched again on PET-MAD alone, about three times as hard and from another seed. In rev-vdW-DF2 its top was over 0.1 eV lower (about 14% of a typical barrier) in 24, and that much higher in 11. Only 10 of the lower ones were converged saddles that lead to the products, and those were at most 0.5 eV lower.", "As a test of the program alone, VASP made r²SCAN+rVV10 single points on the same structures for 1099 steps of smaller fragments without spin. Its barriers differed from our DFT code's by a mean 0.004 eV (0.6% of their mean size), and by at most 0.03."], "outcome": "The top is a saddle that was converged on DFT's forces, with a negative curvature along its mode. DFT relaxations from its two sides gave the structures before and after it. Those could stop at 0.05 eV/Å, so either may be a shelf and no true minimum.", "top_above_the_reactants_eV": {"rev-vdW-DF2": 0.95, "r²SCAN+rVV10": 1.08, "optB88-vdW": 0.97, "RPBE": 1.04, "range": "0.13 eV, 13% of their mean size (0.13 eV without RPBE)"}, "reaction_energy_eV": {"rev-vdW-DF2": -0.51, "r²SCAN+rVV10": -0.53, "optB88-vdW": -0.52, "RPBE": -0.46, "range": "0.07 eV, 14% of their mean size (0.02 eV without RPBE)", "signs": "agree"}, "rates": {"about": "By transition-state theory, at kT/h over the highest in free energy of the top and the two sides, with no tunnelling, diffusion or count of equivalent paths. Where two fragments meet, a constant is per site, and is to be multiplied by both coverages. The adsorbate's atoms vibrate harmonically on a rigid slab, with imaginary modes and those under 50 cm⁻¹ raised to that, which understates the entropy of what is loosely bound.", "°C": [200, 300, 400], "forward": {"rev-vdW-DF2_zero_point_change_to_the_top_eV": 0.0, "rev-vdW-DF2_prefactor_over_the_top_at_300_°C_per_s": "1.8e+12", "log10_rate_constant_per_s": {"rev-vdW-DF2": [2.1, 3.9, 5.1], "r²SCAN+rVV10": [0.7, 2.7, 4.1], "optB88-vdW": [1.9, 3.7, 4.9], "RPBE": [1.2, 3.1, 4.5], "range": [1.4, 1.2, 1.0], "range_without_RPBE": [1.4, 1.2, 1.0]}}, "backward": {"rev-vdW-DF2_zero_point_change_to_the_top_eV": 0.0, "rev-vdW-DF2_prefactor_over_the_top_at_300_°C_per_s": "1.9e+12", "log10_rate_constant_per_s": {"rev-vdW-DF2": [-3.3, -0.6, 1.3], "r²SCAN+rVV10": [-4.9, -1.9, 0.2], "optB88-vdW": [-3.7, -0.9, 1.1], "RPBE": [-3.7, -0.9, 1.1], "range": [1.6, 1.3, 1.1], "range_without_RPBE": [1.6, 1.3, 1.1]}}}, "in_rev-vdW-DF2": {"apart": {"Ti(CH3)(NH)Cl3*": "Ti to 1 N and 4 Ti; Cl to 1 Ti (×3); N to 1 Ti", "Ti(NH)Cl3*": "Ti to 1 N and 4 Ti; Cl to 1 Ti (×3); N to 1 Ti", "CH3*": "C to 1 Ti"}, "along_the_path": {"before": {"eV_against_the_top_on_the_structures_mesh": -0.76, "parting_Ti1–C2_Å": 2.32, "bonded": "Ti to 1 N and 4 Ti; C to 1 Ti; Cl to 1 Ti (×2); N to 1 Ti"}, "top": {"eV_against_the_top_on_the_structures_mesh": 0.0, "parting_Ti1–C2_Å": 3.7, "bonded": "Ti to 1 N and 4 Ti; C to 2 Ti; Cl to 1 Ti (×2); N to 1 Ti"}, "after": {"eV_against_the_top_on_the_structures_mesh": -1.27, "parting_Ti1–C2_Å": 5.19, "bonded": "Ti to 1 N and 4 Ti; C to 1 Ti; Cl to 1 Ti (×3); N to 1 Ti"}}, "at_the_top": {"bonds_to_the_slab_Å": {"Ti1–N(s)": [2.07], "Ti1–Ti(s)": [2.89, 3.09, 3.23, 3.25], "C2–Ti(s)": [2.38, 2.49], "Cl7–Ti(s)": [2.44], "Cl8–Ti(s)": [2.51], "N9–Ti(s)": [1.95]}, "own_bonds_Å": {"Ti1–Cl6": 2.27, "Ti1–Cl7": 2.59, "Ti1–Cl8": 2.36, "Ti1–N9": 1.86}, "bader_charge_e": -1.37, "bader_charges_e": {"Ti1": 1.83, "C2": -0.43, "Cl6": -0.6, "Cl7": -0.68, "Cl8": -0.63, "N9": -1.24}, "work_function_eV": {"clean": 3.17, "with_it": 4.94}, "d_band_centre_of_the_bonded_atoms_when_clean_eV": 0.79, "largest_move_of_a_slab_atom_Å": 0.27, "wavenumbers_cm-1": "135i 61 82 89 106 135 165 182 185 195 203 215 231 249 332 352 394 462 486 508 632 645 662 1123 1345 1391 2785 2964 3058 3412", "structure_Å": "Ti1 0.00 0.00 2.23; C2 3.12 1.97 1.99; H3 4.07 2.55 2.11; H4 3.37 1.00 2.46; H5 2.34 2.47 2.57; Cl6 1.19 0.20 4.15; Cl7 -0.45 2.54 2.44; Cl8 -2.33 -0.30 2.47; N9 0.43 -1.80 2.07; H10 0.69 -2.46 2.80; Ti(s) -0.40 2.34 0.01; Ti(s) 2.25 0.72 0.02; Ti(s) -2.09 -0.22 -0.03; Ti(s) 0.48 -1.91 0.12; N(s) 0.07 0.21 0.18; Ti(s) 3.76 3.07 -0.03"}}, "run_times": ["a search for a fragment's poses with the learned potential PET-MAD (106 atoms): 955 s on 16 vCPUs (AMD EPYC).", "a search for a step's saddles with the learned potential PET-MAD (106 atoms): 2,206 s on 16 vCPUs (Intel Xeon).", "rev-vdW-DF2 search for a saddle and its ends in our DFT code, with the learned potential PET-MAD choosing the steps (106 atoms): 778 s on 16 vCPUs (AMD EPYC).", "rev-vdW-DF2 relaxation of a slab in our DFT code (96 atoms): 72 s on 16 vCPUs (Intel Xeon).", "rev-vdW-DF2 single point on a slab in our DFT code, with a search for lower electronic states, 3 runs (96 to 106 atoms): 53 to 1,193 s each on 16 vCPUs (AMD EPYC, Intel Xeon).", "r²SCAN+rVV10 single point on a slab in our DFT code, with a search for lower electronic states, 2 runs (96 to 106 atoms): 141 to 172 s each on 16 vCPUs (AMD EPYC).", "optB88-vdW single point on a slab in our DFT code, with a search for lower electronic states, 2 runs (96 to 106 atoms): 53 to 108 s each on 16 vCPUs (AMD EPYC).", "RPBE single point on a slab in our DFT code, with a search for lower electronic states, 2 runs (96 to 106 atoms): 85 to 125 s each on 16 vCPUs (AMD EPYC, Intel Xeon).", "searches for saddles and their ends with a learned potential, and not DFT (106 atoms): 25 s on one shared H100.", "rev-vdW-DF2 force constants of an adsorbate by finite differences in our DFT code, 2 runs (106 atoms): 439 to 683 s each on 16 vCPUs (AMD EPYC)."]}